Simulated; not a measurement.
{"series": "Sc(MeCp)2* (MeCp is methylcyclopentadienyl, C6H7), on the clean faces of conductors", "what_changes": "the face", "about": "These values are gathered from the members' own records, and the series may have further members that aren't given here. A pair of members is compared in the methods that have both. The methods disagree on it if two put it in opposite orders, each by more than any stated margin, and it's otherwise too close to tell if one is within that margin. Signs are counted likewise. A percentage is null where the mean size is within the margin. Agreement between methods doesn't show that they're right.", "quantities": [{"quantity": "the energy of Sc(solid) + 12 CH4(g) → Sc(MeCp)2* + 17 H2(g), in eV", "methods_and_checks": ["Plane-wave PAW DFT. rev-vdW-DF2 made the structures and vibrations, from starts that learned potentials proposed, and r²SCAN+rVV10, optB88-vdW and RPBE are single points on those structures. optB88-vdW is close kin to rev-vdW-DF2, so their agreement shows little, and RPBE has no dispersion, so it binds large fragments too weakly. A star marks what is adsorbed. Each fragment is alone in its cell on a clean face, where a film that grows is crowded and rough. Energies are electronic, with no zero-point energy unless they say so. Against 9 binding energies of H, O and small molecules on Ru, Rh and Ir, derived from measurements, the mean absolute error was 0.33 eV (29% of the mean size) in rev-vdW-DF2, 0.49 (43%) in r²SCAN+rVV10, 0.33 (29%) in optB88-vdW and 0.29 (25%) in RPBE. In rev-vdW-DF2, all of them were too strong. RPBE's error is mostly that of NH₃ and two alkanes, which it binds too weakly or not at all. In rev-vdW-DF2, 7 differences between them of over 0.2 eV (0.61 on average) were 25% off, and 100% had the right sign. So rev-vdW-DF2 missed our pass mark (0.2 eV and 25%, with differences under 50% off and 85% right in sign). Trends between faces are barely tested. No measured case had a halogen, a precursor or a large ligand, or was on Mo or a compound. In all 26 whole reactions that were checked against tabulated enthalpies (of metal halides, carbonyls and RuO₄), all four methods put the way from the gaseous precursor to the film too far uphill, by a mean 1.6 to 1.9 eV a molecule (47% to 57% of the mean size). Their spread doesn't show this error, and how it's shared among the steps is unknown."], "members": [{"member": "Al₃Sc(111)", "rev-vdW-DF2": 8.93, "r²SCAN+rVV10": 10.32, "optB88-vdW": 8.8, "RPBE": 12.3}, {"member": "ScSi(010)", "rev-vdW-DF2": 8.49, "r²SCAN+rVV10": 9.91, "optB88-vdW": 8.3, "RPBE": 11.99}], "agreement": {"margin": 0.05, "all methods but RPBE": {"on_each_member's_sign": {"agree": 2, "disagree": 0}, "on_each_pair's_order": {"agree": 1, "disagree": 0}}, "all methods": {"on_each_member's_sign": {"agree": 2, "disagree": 0}, "on_each_pair's_order": {"agree": 1, "disagree": 0}}, "r²SCAN+rVV10 against rev-vdW-DF2": {"on_each_member's_sign": {"agree": 2, "disagree": 0}, "on_each_pair's_order": {"agree": 1, "disagree": 0}, "mean_difference": 1.41, "mean_absolute_difference_as_percent_of_the_mean_size": 16.1, "mean_absolute_difference_in_changes_between_members_as_percent_of_their_mean_size": 6.8}, "optB88-vdW against rev-vdW-DF2": {"on_each_member's_sign": {"agree": 2, "disagree": 0}, "on_each_pair's_order": {"agree": 1, "disagree": 0}, "mean_difference": -0.16, "mean_absolute_difference_as_percent_of_the_mean_size": 1.8, "mean_absolute_difference_in_changes_between_members_as_percent_of_their_mean_size": 13.6}, "RPBE against rev-vdW-DF2": {"on_each_member's_sign": {"agree": 2, "disagree": 0}, "on_each_pair's_order": {"agree": 1, "disagree": 0}, "mean_difference": 3.44, "mean_absolute_difference_as_percent_of_the_mean_size": 39.4, "mean_absolute_difference_in_changes_between_members_as_percent_of_their_mean_size": 29.5}}}]}